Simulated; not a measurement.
{"material": "monolayer GeSe on Al(100)", "family": "contacts to monolayer semiconductors", "design": {"channel": "GeSe", "contact": "Al", "face": "(100)"}, "system": "monolayer GeSe on Al(100)", "channel": "GeSe", "contact": "Al", "contact_structure": "fcc", "contact_face": "(100)", "method": "One unstrained sheet on a slab of the contact, relaxed in r²SCAN+rVV10 by our DFT code, with 0.1 eV of Gaussian smearing, from a structure that the learned potential PET-MAD had chosen and relaxed. The free sheet's HSE06 band edges, with spin–orbit shifts from r²SCAN in VASP, are placed by the electrostatic potential at the sheet's innermost atoms. The values are the cells' weighted mean.", "check_against_measurements": {"summary": "Against published spectra of 18 monolayers on clean conductors (such as those of Bruix et al.), hole barriers were 0.20 eV off (root mean square, and 0.64 at worst), and the change from one channel to another 0.13 eV off, while three monolayer transistors' electron barriers (Xing et al. and Liu et al.) were 0.16 to 0.63 eV under the calculated ones. The change from one contact to another is much less sure: in those spectra it was 0.23 eV off, no better than predicting no change (0.20), and in devices, mostly of thicker flakes that were calculated as one sheet, it was 0.34 eV off against 0.42, a gain that rests on one laboratory's series, with only 5 of 14 large calculated changes measured at half their size or more. One more measured contact gave no result, as its relaxation didn't settle. A later comparison, with one spectrum each of MoSSe, WSSe, PtTe₂, phosphorene, arsenene and PbI₂ (such as that of Sakano et al.), was worse: their hole barriers were 0.38 eV off (0.73 for phosphorene), and a change of channel 0.41 eV, against 0.73 for predicting none. Beyond those, only the dichalcogenides of Mo and W, PtSe₂, InSe and GaSe were compared. The other properties, the metallic compounds and most of the other contacts weren't.", "properties": {"electron barrier": {"bar": "missed, with an error of 0.23 eV in a change of contact in spectra, against 0.20 for predicting no change, though it met the bar in devices and, over all the spectra, for a change of channel", "least_change_taken_as_resolved": "0.45 eV"}, "hole barrier": {"bar": "missed, with an error of 0.23 eV in a change of contact in spectra, against 0.20 for predicting no change, though it met the bar in devices and, over all the spectra, for a change of channel", "least_change_taken_as_resolved": "0.45 eV"}}, "failed": {"a barrier's change between two contacts, against spectra": "an error in a change of 0.23 eV, against a bar of 0.40 and 0.20 for predicting no change, though it beat that against devices"}}, "limits": "This is an ideal, clean and static contact to an undoped sheet, unlike a metal that is evaporated straight onto one. The free sheet's edges are moved rigidly, which leaves out the contact's screening of the gap and the mixing of their states. Barriers read from transistors can be far lower. Only pure Fe, Co and Ni have spin, and no charge density wave is looked for, though a contact's free top layer can relax into one. The sheet can shift one thin slab's work function by up to about 0.3 eV.", "caution": "Some of these results are doubtful; see the notes after them.", "definitions": "The electron barrier is the sheet's conduction edge less the Fermi level, and the hole barrier the Fermi level less its valence edge. The spacing is between the two facing planes of atoms. The work of separation parts the two without letting either relax.", "free_sheet": {"structure": "puckered", "lattice_A": [3.768, 4.628], "ionisation_energy_eV": 5.114, "electron_affinity_eV": 3.244}, "values": {"electron_barrier_eV": 0.784, "hole_barrier_eV": 1.086, "work_function_of_slab_underside_eV": 4.412, "vacuum_level_change_on_adding_sheet_eV": -0.09, "rigid_work_of_separation_J_per_m2": 0.688, "spacing_between_outer_planes_A": 2.8}, "cells": [{"contact_thickness": "5 planes", "contact_strains": [0.0397, -0.0268], "area_A2": 104.64, "weight": 0.5, "values": {"electron_barrier_eV": 0.799, "hole_barrier_eV": 1.071, "work_function_of_slab_underside_eV": 4.435, "vacuum_level_change_on_adding_sheet_eV": -0.09, "rigid_work_of_separation_J_per_m2": 0.697, "spacing_between_outer_planes_A": 2.795}, "largest_force_eV_per_A": 0.018, "structure_from_learned_potential": {"cell_A": [[7.537, 4.628, 0.0], [-7.537, 9.256, 0.0], [0.0, 0.0, 27.571]], "symbols": ["Ge", "Ge", "Se", "Se", "Ge", "Ge", "Se", "Se", "Ge", "Ge", "Se", "Se", "Ge", "Ge", "Se", "Se", "Ge", "Ge", "Se", "Se", "Ge", "Ge", "Se", "Se", "Al", "Al", "Al", "Al", "Al", "Al", "Al", "Al", "Al", "Al", "Al", "Al", "Al", "Al", "Al", "Al", "Al", "Al", "Al", "Al", "Al", "Al", "Al", "Al", "Al", "Al", "Al", "Al", "Al", "Al", "Al", "Al", "Al", "Al", "Al", "Al", "Al", "Al", "Al", "Al", "Al", "Al", "Al", "Al", "Al", "Al", "Al", "Al", "Al", "Al", "Al", "Al", "Al", "Al", "Al", "Al", "Al", "Al", "Al", "Al", "Al", "Al", "Al", "Al", "Al"], "positions_A": [[-3.322, 4.805, 17.804], [-1.438, 7.15, 20.504], [-3.342, 5.492, 20.325], [-1.46, 7.778, 17.928], [-3.401, 9.456, 17.795], [-1.549, 11.742, 20.515], [-3.422, 10.022, 20.356], [-1.561, 12.208, 17.939], [0.315, 0.102, 17.774], [2.182, 2.426, 20.518], [0.316, 0.708, 20.343], [2.192, 2.915, 17.957], [0.374, 4.698, 17.657], [2.27, 7.091, 20.535], [0.394, 5.446, 20.275], [2.297, 7.766, 17.972], [0.429, 9.501, 17.808], [2.286, 11.792, 20.517], [0.395, 10.097, 20.349], [2.265, 12.315, 17.943], [4.084, 4.686, 17.692], [5.97, 7.039, 20.571], [4.097, 5.366, 20.308], [5.994, 7.632, 18.039], [5.218, 6.425, 15.086], [3.493, 4.316, 14.993], [1.762, 2.18, 15.09], [0.017, 0.071, 15.027], [2.886, 8.124, 15.067], [1.128, 6.017, 15.078], [-0.58, 3.903, 15.001], [0.557, 9.961, 15.052], [-1.169, 7.771, 15.097], [-2.946, 5.64, 15.097], [-1.717, 11.781, 15.081], [-3.475, 9.653, 15.032], [-5.206, 7.466, 15.086], [-0.29, 1.958, 13.067], [5.508, 4.45, 13.067], [3.768, 2.314, 13.067], [-5.508, 9.434, 13.067], [-2.609, 3.738, 13.067], [3.189, 6.23, 13.067], [1.449, 4.094, 13.067], [2.609, 10.146, 13.067], [0.87, 8.01, 13.067], [-0.87, 5.874, 13.067], [0.29, 11.926, 13.067], [-1.449, 9.79, 13.067], [-3.189, 7.654, 13.067], [1.739, 2.136, 11.049], [0.0, 0.0, 11.049], [-1.739, 11.748, 11.049], [-3.478, 9.612, 11.049], [-0.58, 3.916, 11.049], [5.218, 6.408, 11.049], [3.478, 4.272, 11.049], [-2.899, 5.696, 11.049], [2.899, 8.188, 11.049], [1.16, 6.052, 11.049], [-5.218, 7.476, 11.049], [0.58, 9.968, 11.049], [-1.16, 7.832, 11.049], [3.768, 2.314, 9.023], [-5.508, 9.434, 9.023], [0.29, 11.926, 9.023], [-1.449, 9.79, 9.023], [1.449, 4.094, 9.023], [-0.29, 1.958, 9.023], [5.508, 4.45, 9.023], [-0.87, 5.874, 9.023], [-2.609, 3.738, 9.023], [3.189, 6.23, 9.023], [-3.189, 7.654, 9.023], [2.609, 10.146, 9.023], [0.87, 8.01, 9.023], [-1.739, 11.748, 7.0], [-3.478, 9.612, 7.0], [-5.218, 7.476, 7.0], [0.58, 9.968, 7.0], [3.478, 4.272, 7.0], [1.739, 2.136, 7.0], [0.0, 0.0, 7.0], [1.16, 6.052, 7.0], [-0.58, 3.916, 7.0], [5.218, 6.408, 7.0], [-1.16, 7.832, 7.0], [-2.899, 5.696, 7.0], [2.899, 8.188, 7.0]]}, "structure_after_dft": {"cell_A": [[7.537, 4.628, 0.0], [-7.537, 9.256, 0.0], [0.0, 0.0, 27.571]], "symbols": ["Ge", "Ge", "Se", "Se", "Ge", "Ge", "Se", "Se", "Ge", "Ge", "Se", "Se", "Ge", "Ge", "Se", "Se", "Ge", "Ge", "Se", "Se", "Ge", "Ge", "Se", "Se", "Al", "Al", "Al", "Al", "Al", "Al", "Al", "Al", "Al", "Al", "Al", "Al", "Al", "Al", "Al", "Al", "Al", "Al", "Al", "Al", "Al", "Al", "Al", "Al", "Al", "Al", "Al", "Al", "Al", "Al", "Al", "Al", "Al", "Al", "Al", "Al", "Al", "Al", "Al", "Al", "Al", "Al", "Al", "Al", "Al", "Al", "Al", "Al", "Al", "Al", "Al", "Al", "Al", "Al", "Al", "Al", "Al", "Al", "Al", "Al", "Al", "Al", "Al", "Al", "Al"], "positions_A": [[-3.299, 4.853, 17.798], [-1.455, 7.2, 20.464], [-3.35, 5.53, 20.331], [-1.459, 7.786, 17.871], [-3.419, 9.466, 17.756], [-1.583, 11.738, 20.488], [-3.452, 10.02, 20.353], [-1.61, 12.175, 17.897], [0.27, 0.094, 17.752], [2.153, 2.41, 20.481], [0.285, 0.704, 20.353], [2.144, 2.857, 17.903], [0.359, 4.714, 17.665], [2.264, 7.14, 20.483], [0.38, 5.498, 20.277], [2.31, 7.793, 17.906], [0.43, 9.545, 17.775], [2.26, 11.813, 20.479], [0.372, 10.117, 20.347], [2.237, 12.296, 17.887], [4.023, 4.671, 17.706], [5.962, 7.053, 20.525], [4.065, 5.396, 20.324], [5.978, 7.6, 17.984], [5.23, 6.424, 15.031], [3.49, 4.324, 14.972], [1.763, 2.174, 15.065], [0.017, 0.059, 14.991], [2.876, 8.131, 15.042], [1.145, 6.012, 15.031], [-0.585, 3.909, 14.971], [0.556, 9.967, 15.014], [-1.176, 7.78, 15.08], [-2.936, 5.648, 15.049], [-1.724, 11.771, 15.073], [-3.477, 9.646, 14.995], [-5.214, 7.46, 15.072], [-0.29, 1.958, 13.054], [5.508, 4.45, 13.054], [3.768, 2.314, 13.054], [-5.508, 9.434, 13.054], [-2.609, 3.738, 13.054], [3.189, 6.23, 13.054], [1.449, 4.094, 13.054], [2.609, 10.146, 13.054], [0.87, 8.01, 13.054], [-0.87, 5.874, 13.054], [0.29, 11.926, 13.054], [-1.449, 9.79, 13.054], [-3.189, 7.654, 13.054], [1.739, 2.136, 11.057], [0.0, 0.0, 11.057], [-1.739, 11.748, 11.057], [-3.478, 9.612, 11.057], [-0.58, 3.916, 11.057], [5.218, 6.408, 11.057], [3.478, 4.272, 11.057], [-2.899, 5.696, 11.057], [2.899, 8.188, 11.057], [1.16, 6.052, 11.057], [-5.218, 7.476, 11.057], [0.58, 9.968, 11.057], [-1.16, 7.832, 11.057], [3.768, 2.314, 9.059], [-5.508, 9.434, 9.059], [0.29, 11.926, 9.059], [-1.449, 9.79, 9.059], [1.449, 4.094, 9.059], [-0.29, 1.958, 9.059], [5.508, 4.45, 9.059], [-0.87, 5.874, 9.059], [-2.609, 3.738, 9.059], [3.189, 6.23, 9.059], [-3.189, 7.654, 9.059], [2.609, 10.146, 9.059], [0.87, 8.01, 9.059], [-1.739, 11.748, 7.049], [-3.478, 9.612, 7.049], [-5.218, 7.476, 7.049], [0.58, 9.968, 7.049], [3.478, 4.272, 7.049], [1.739, 2.136, 7.049], [0.0, 0.0, 7.049], [1.16, 6.052, 7.049], [-0.58, 3.916, 7.049], [5.218, 6.408, 7.049], [-1.16, 7.832, 7.049], [-2.899, 5.696, 7.049], [2.899, 8.188, 7.049]]}}, {"contact_thickness": "6 planes", "contact_strains": [0.0397, -0.0268], "area_A2": 104.64, "weight": 0.5, "values": {"electron_barrier_eV": 0.769, "hole_barrier_eV": 1.101, "work_function_of_slab_underside_eV": 4.388, "vacuum_level_change_on_adding_sheet_eV": -0.09, "rigid_work_of_separation_J_per_m2": 0.68, "spacing_between_outer_planes_A": 2.804}, "largest_force_eV_per_A": 0.031, "structure_from_learned_potential": {"cell_A": [[7.537, 4.628, 0.0], [-7.537, 9.256, 0.0], [0.0, 0.0, 29.564]], "symbols": ["Ge", "Ge", "Se", "Se", "Ge", "Ge", "Se", "Se", "Ge", "Ge", "Se", "Se", "Ge", "Ge", "Se", "Se", "Ge", "Ge", "Se", "Se", "Ge", "Ge", "Se", "Se", "Al", "Al", "Al", "Al", "Al", "Al", "Al", "Al", "Al", "Al", "Al", "Al", "Al", "Al", "Al", "Al", "Al", "Al", "Al", "Al", "Al", "Al", "Al", "Al", "Al", "Al", "Al", "Al", "Al", "Al", "Al", "Al", "Al", "Al", "Al", "Al", "Al", "Al", "Al", "Al", "Al", "Al", "Al", "Al", "Al", "Al", "Al", "Al", "Al", "Al", "Al", "Al", "Al", "Al", "Al", "Al", "Al", "Al", "Al", "Al", "Al", "Al", "Al", "Al", "Al", "Al", "Al", "Al", "Al", "Al", "Al", "Al", "Al", "Al", "Al", "Al", "Al", "Al"], "positions_A": [[-3.332, 4.804, 19.797], [-1.45, 7.153, 22.496], [-3.352, 5.492, 22.319], [-1.469, 7.78, 19.925], [-3.407, 9.461, 19.791], [-1.554, 11.742, 22.514], [-3.428, 10.024, 22.354], [-1.565, 12.21, 19.94], [0.308, 0.108, 19.769], [2.177, 2.428, 22.52], [0.308, 0.712, 22.336], [2.188, 2.916, 19.963], [0.366, 4.696, 19.662], [2.26, 7.096, 22.525], [0.384, 5.448, 22.267], [2.287, 7.764, 19.97], [0.422, 9.502, 19.803], [2.277, 11.793, 22.511], [0.388, 10.095, 22.347], [2.257, 12.32, 19.939], [4.078, 4.683, 19.695], [5.962, 7.042, 22.564], [4.088, 5.368, 22.296], [5.986, 7.632, 20.036], [5.217, 6.428, 17.072], [3.494, 4.315, 16.983], [1.76, 2.182, 17.078], [0.018, 0.069, 17.016], [2.887, 8.125, 17.053], [1.127, 6.02, 17.064], [-0.579, 3.904, 16.988], [0.555, 9.962, 17.038], [-1.167, 7.77, 17.086], [-2.948, 5.643, 17.083], [-1.718, 11.783, 17.07], [-3.474, 9.653, 17.02], [-5.204, 7.466, 17.074], [-0.29, 1.958, 15.055], [5.508, 4.45, 15.055], [3.768, 2.314, 15.055], [-5.508, 9.434, 15.055], [-2.609, 3.738, 15.055], [3.189, 6.23, 15.055], [1.449, 4.094, 15.055], [2.609, 10.146, 15.055], [0.87, 8.01, 15.055], [-0.87, 5.874, 15.055], [0.29, 11.926, 15.055], [-1.449, 9.79, 15.055], [-3.189, 7.654, 15.055], [1.739, 2.136, 13.055], [0.0, 0.0, 13.055], [-1.739, 11.748, 13.055], [-3.478, 9.612, 13.055], [-0.58, 3.916, 13.055], [5.218, 6.408, 13.055], [3.478, 4.272, 13.055], [-2.899, 5.696, 13.055], [2.899, 8.188, 13.055], [1.16, 6.052, 13.055], [-5.218, 7.476, 13.055], [0.58, 9.968, 13.055], [-1.16, 7.832, 13.055], [3.768, 2.314, 11.035], [-5.508, 9.434, 11.035], [0.29, 11.926, 11.035], [-1.449, 9.79, 11.035], [1.449, 4.094, 11.035], [-0.29, 1.958, 11.035], [5.508, 4.45, 11.035], [-0.87, 5.874, 11.035], [-2.609, 3.738, 11.035], [3.189, 6.23, 11.035], [-3.189, 7.654, 11.035], [2.609, 10.146, 11.035], [0.87, 8.01, 11.035], [-1.739, 11.748, 9.024], [-3.478, 9.612, 9.024], [-5.218, 7.476, 9.024], [0.58, 9.968, 9.024], [3.478, 4.272, 9.024], [1.739, 2.136, 9.024], [0.0, 0.0, 9.024], [1.16, 6.052, 9.024], [-0.58, 3.916, 9.024], [5.218, 6.408, 9.024], [-1.16, 7.832, 9.024], [-2.899, 5.696, 9.024], [2.899, 8.188, 9.024], [0.29, 11.926, 7.0], [-1.449, 9.79, 7.0], [-3.189, 7.654, 7.0], [2.609, 10.146, 7.0], [5.508, 4.45, 7.0], [3.768, 2.314, 7.0], [-5.508, 9.434, 7.0], [3.189, 6.23, 7.0], [1.449, 4.094, 7.0], [-0.29, 1.958, 7.0], [0.87, 8.01, 7.0], [-0.87, 5.874, 7.0], [-2.609, 3.738, 7.0]]}, "structure_after_dft": {"cell_A": [[7.537, 4.628, 0.0], [-7.537, 9.256, 0.0], [0.0, 0.0, 29.564]], "symbols": ["Ge", "Ge", "Se", "Se", "Ge", "Ge", "Se", "Se", "Ge", "Ge", "Se", "Se", "Ge", "Ge", "Se", "Se", "Ge", "Ge", "Se", "Se", "Ge", "Ge", "Se", "Se", "Al", "Al", "Al", "Al", "Al", "Al", "Al", "Al", "Al", "Al", "Al", "Al", "Al", "Al", "Al", "Al", "Al", "Al", "Al", "Al", "Al", "Al", "Al", "Al", "Al", "Al", "Al", "Al", "Al", "Al", "Al", "Al", "Al", "Al", "Al", "Al", "Al", "Al", "Al", "Al", "Al", "Al", "Al", "Al", "Al", "Al", "Al", "Al", "Al", "Al", "Al", "Al", "Al", "Al", "Al", "Al", "Al", "Al", "Al", "Al", "Al", "Al", "Al", "Al", "Al", "Al", "Al", "Al", "Al", "Al", "Al", "Al", "Al", "Al", "Al", "Al", "Al", "Al"], "positions_A": [[-3.301, 4.828, 19.79], [-1.443, 7.177, 22.444], [-3.349, 5.508, 22.311], [-1.45, 7.778, 19.874], [-3.401, 9.474, 19.762], [-1.554, 11.744, 22.485], [-3.432, 10.02, 22.35], [-1.564, 12.175, 19.903], [0.301, 0.101, 19.745], [2.178, 2.419, 22.484], [0.304, 0.702, 22.338], [2.182, 2.857, 19.916], [0.371, 4.682, 19.626], [2.267, 7.11, 22.464], [0.382, 5.463, 22.227], [2.313, 7.769, 19.914], [0.438, 9.534, 19.784], [2.279, 11.81, 22.469], [0.387, 10.104, 22.344], [2.266, 12.3, 19.891], [4.06, 4.654, 19.673], [5.969, 7.039, 22.519], [4.078, 5.37, 22.279], [5.992, 7.592, 19.994], [5.226, 6.426, 17.023], [3.487, 4.316, 16.959], [1.754, 2.183, 17.052], [0.018, 0.055, 16.979], [2.87, 8.139, 17.024], [1.143, 6.017, 17.022], [-0.591, 3.91, 16.962], [0.559, 9.964, 17.004], [-1.178, 7.782, 17.064], [-2.936, 5.646, 17.043], [-1.734, 11.783, 17.062], [-3.474, 9.644, 16.983], [-5.22, 7.471, 17.065], [-0.29, 1.958, 15.035], [5.508, 4.45, 15.035], [3.768, 2.314, 15.035], [-5.508, 9.434, 15.035], [-2.609, 3.738, 15.035], [3.189, 6.23, 15.035], [1.449, 4.094, 15.035], [2.609, 10.146, 15.035], [0.87, 8.01, 15.035], [-0.87, 5.874, 15.035], [0.29, 11.926, 15.035], [-1.449, 9.79, 15.035], [-3.189, 7.654, 15.035], [1.739, 2.136, 13.043], [0.0, 0.0, 13.043], [-1.739, 11.748, 13.043], [-3.478, 9.612, 13.043], [-0.58, 3.916, 13.043], [5.218, 6.408, 13.043], [3.478, 4.272, 13.043], [-2.899, 5.696, 13.043], [2.899, 8.188, 13.043], [1.16, 6.052, 13.043], [-5.218, 7.476, 13.043], [0.58, 9.968, 13.043], [-1.16, 7.832, 13.043], [3.768, 2.314, 11.062], [-5.508, 9.434, 11.062], [0.29, 11.926, 11.062], [-1.449, 9.79, 11.062], [1.449, 4.094, 11.062], [-0.29, 1.958, 11.062], [5.508, 4.45, 11.062], [-0.87, 5.874, 11.062], [-2.609, 3.738, 11.062], [3.189, 6.23, 11.062], [-3.189, 7.654, 11.062], [2.609, 10.146, 11.062], [0.87, 8.01, 11.062], [-1.739, 11.748, 9.064], [-3.478, 9.612, 9.064], [-5.218, 7.476, 9.064], [0.58, 9.968, 9.064], [3.478, 4.272, 9.064], [1.739, 2.136, 9.064], [0.0, 0.0, 9.064], [1.16, 6.052, 9.064], [-0.58, 3.916, 9.064], [5.218, 6.408, 9.064], [-1.16, 7.832, 9.064], [-2.899, 5.696, 9.064], [2.899, 8.188, 9.064], [0.29, 11.926, 7.052], [-1.449, 9.79, 7.052], [-3.189, 7.654, 7.052], [2.609, 10.146, 7.052], [5.508, 4.45, 7.052], [3.768, 2.314, 7.052], [-5.508, 9.434, 7.052], [3.189, 6.23, 7.052], [1.449, 4.094, 7.052], [-0.29, 1.958, 7.052], [0.87, 8.01, 7.052], [-0.87, 5.874, 7.052], [-2.609, 3.738, 7.052]]}}], "notes_on_the_results": {"known_limit": "For monolayer GeSe on Al(100), the barriers depend on where in the sheet its HSE06 edges are lined up. If r²SCAN+rVV10's potential is read at the face that is away from the contact, in place of the innermost atoms, the electron barrier is about 0.15 eV higher, and the hole barrier as much lower, which is 8% of the sheet's gap. Which reading is the better is untested here, so that is an uncertainty, and not a correction. Both come from the same runs of our DFT code, and differ because the contact doesn't shift the potential evenly through the sheet."}, "run_times": ["starting structure from the learned potential PET-MAD, 2 runs (89 to 102 atoms): 69 to 81 s each on 16 vCPUs (AMD EPYC).", "r²SCAN+rVV10 relaxation in our DFT code (89 atoms): 259 s on 16 vCPUs (AMD EPYC).", "r²SCAN+rVV10 single point in our DFT code, 2 runs (89 to 102 atoms): 63 to 80 s each on 60 vCPUs (AMD EPYC).", "r²SCAN+rVV10 single points on the whole and its two parts in our DFT code (89 atoms): 155 s on 16 vCPUs (AMD EPYC).", "r²SCAN+rVV10 relaxation in our DFT code (102 atoms): 88 s on 60 vCPUs (Intel Xeon).", "r²SCAN+rVV10 single points on the whole and its two parts in our DFT code (102 atoms): 70 s on 60 vCPUs (Intel Xeon)."]}